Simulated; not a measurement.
{"material": "amorphous B₆₉P₂₃Sr₈ oxide", "family": "silicate glasses and oxynitrides", "design": {"base": "B", "second": "P", "second_percent": 23, "third": "Sr", "third_percent": 8, "fourth": null, "fourth_percent": 0, "nitrogen": 0}, "nominal_atomic_percent": {"B": 25.65, "O": 62.83, "P": 8.55, "Sr": 2.97}, "method": "The learned potential PET-MAD-S 1.6 cooled 6 melts of about 100 atoms (starting temperature 3200 to 3900 K) at 89 to 110 K/ps, with its pressure corrected to DFT's, to 45% of their starting temperature, and then to 300 K in a few ps. r²SCAN+rVV10 then relaxed each glass's atoms and volume at 0 K. Springs kept the hot anions from pairing. So fast a quench leaves more disorder than a real glass has, and the composition may really crystallise or unmix. VASP then calculated the cells in r²SCAN+rVV10 at one k-point, without spin. A cell counts as relaxed if no force is over 0.15 eV/Å. A learned potential proposes how the ions follow a strain or a field, and directions in which it slides are pinned. That can leave one cell's modulus a fifth too high. The moduli are Voigt's averages, an upper bound. Neighbours are counted within 1.32 times the cation's usual distance to its three nearest anions, and their means are over the cations. The mean bond length averages each kind of bond's median. The formation energy is from the elements' crystals and molecules, whose runs had their own cutoff and k-meshes, with no correction. The electrons' responses are plain r²SCAN's. The spectrum is of independent electrons on a finer mesh, with the empty bands raised by HSE06's shift. Tauc's line is fitted where α is 30,000 to 200,000 per cm, and no gap is given where it ends well below the cells' lowest transitions. The index is at 633 nm, from ε∞ in a finite field, with that spectrum's dispersion.", "check_against_measurements": {"summary": "Against measurements on dense films and bulk glasses of oxides and oxynitrides, this method's mean error, and its root-mean-square error in a change, were: density 1% low and 5% (45 cases); Young's modulus 18% low and 21% (29 cases); index 1% high and 3% (34 cases); dielectric constant κ 3% low and 37% (76 cases); Tauc gap 13% low and 23% (31 cases, and 1 with no value). Over amorphous materials of all sorts, they were 1% high and 2% for 50 bond lengths, and 1% high and 13% for 53 coordination numbers. No formation energy or thermal conductivity was compared.", "properties": {"density": {"bar": "met", "least_change_taken_as_resolved": "12%"}, "Young's modulus": {"bar": "missed, with an error in a change of 21% (23% among films), against a bar of 11% and 64% for predicting no change", "least_change_taken_as_resolved": "26%"}, "refractive index": {"bar": "missed, with an error in a change of 4.1% among films, against a bar of 3.5% and 19% for predicting no change", "least_change_taken_as_resolved": "7%"}, "dielectric constant κ": {"bar": "missed, with an error in a change of 37% (45% among films), against a bar of 15% and 90% for predicting no change", "least_change_taken_as_resolved": "57%"}, "Tauc gap": {"bar": "missed, with an error in a change of 23%, against a bar of 9% and 39% for predicting no change", "least_change_taken_as_resolved": "26%"}, "mean bond length": {"bar": "missed, with an error in a change of 2.7% among films, against a bar of 2% and 22% for predicting no change", "least_change_taken_as_resolved": "4%"}, "mean coordination number": {"bar": "missed, with an error in a change of 13% (15% among films), against a bar of 10% and 69% for predicting no change", "least_change_taken_as_resolved": "17%"}}}, "density_g_per_cm3": {"mean": 2.458, "standard_error": 0.034, "cells": 6}, "youngs_modulus_gpa": {"mean": 41.966, "standard_error": 3.011, "cells": 5}, "refractive_index": {"mean": 1.529, "standard_error": 0.008, "cells": 4}, "static_dielectric_constant": {"mean": 4.742, "standard_error": 0.152, "cells": 4}, "tauc_gap_ev": {"mean": 7.585, "standard_error": 0.089, "cells": 4}, "mean_coordination": {"mean": 3.703, "standard_error": 0.027, "cells": 6}, "mean_bond_length_angstrom": {"mean": 1.602, "standard_error": 0.004, "cells": 6}, "formation_energy_ev_per_atom": {"mean": -2.549, "standard_error": 0.007, "cells": 6}, "reuss_lower_bound_on_youngs_modulus_gpa": 32.534, "neighbours": {"B": {"O": {"number": 3.242, "median_distance_angstrom": 1.385}}, "O": {"B": {"number": 1.323, "median_distance_angstrom": 1.385}, "P": {"number": 0.544, "median_distance_angstrom": 1.542}, "Sr": {"number": 0.325, "median_distance_angstrom": 2.579}}, "P": {"O": {"number": 4.0, "median_distance_angstrom": 1.542}}, "Sr": {"O": {"number": 6.778, "median_distance_angstrom": 2.579}}}, "spectrum": {"note": "Near and below the gap it includes the defect states that so fast a quench leaves.", "photon_energy_ev": [6.6, 7.1, 7.6, 8.1, 8.6, 9.1, 9.6, 10.1, 10.6], "epsilon_2": [0.001, 0.01, 0.039, 0.127, 0.4, 0.835, 1.293, 1.682, 1.852]}, "notes_on_the_results": {"remarks": ["Cell 3 gave no elastic constants. They came out unstable, which this method's noise can cause.", "HSE06's highest filled and lowest empty levels at Γ, which may be a defect's, lie 6.36, 7.28, 6.63, 6.21 eV apart in the cells. It puts the six levels on each side of the gap 1.12 eV further apart, on average, than r²SCAN does.", "Tauc's line is fitted to the cells' mean r²SCAN spectrum of independent electrons, raised by that much, where α is 30,000 to 200,000 cm⁻¹. α first reaches 10,000 cm⁻¹ at 7.70 eV and 100,000 cm⁻¹ at 8.65 eV.", "The cells' own indices are 1.528, 1.512, 1.525, 1.550, and those cells' mean density is 2.453 g/cm³."]}, "run_times": ["melt and quench on the learned potential PET-MAD-S 1.6 (with VASP's single points, to correct its pressure), 6 runs (99 to 100 atoms): 6,708 to 10,447 s each on 4 vCPUs (AMD EPYC).", "r²SCAN+rVV10 relaxation in VASP, 6 runs (99 to 100 atoms): 218 to 578 s each on 16 vCPUs (AMD EPYC).", "r²SCAN response to a field in VASP, 4 runs (99 to 100 atoms): 1,198 to 1,884 s each on 16 vCPUs (AMD EPYC).", "r²SCAN response to a field in VASP (again, by damped steps, as the Born charges had missed their sum rule), 2 runs (99 to 100 atoms): 1,043 to 1,877 s each on 16 vCPUs (AMD EPYC, Intel Xeon).", "r²SCAN+rVV10 force constants in VASP, 4 runs (99 to 100 atoms): 675 to 942 s each on 16 vCPUs (AMD EPYC).", "r²SCAN+rVV10 elastic constants in VASP, 5 runs (99 to 100 atoms): 787 to 1,000 s each on 16 vCPUs (AMD EPYC).", "HSE06 levels in VASP, 4 runs (99 to 100 atoms): 121 to 187 s each on 16 vCPUs (AMD EPYC).", "r²SCAN optical spectrum in VASP, 4 runs (99 to 100 atoms): 360 to 721 s each on 16 vCPUs (AMD EPYC).", "r²SCAN+rVV10 elastic constants in VASP, with no result: 819 s on 16 vCPUs (AMD EPYC)."]}